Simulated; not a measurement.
{"formula": "Y3Mg3CuAgAu", "space_group": "P-6", "property": "Mössbauer parameters", "of": {"nucleus": "197Au"}, "method": {"name": "r²SCAN", "program": "dft", "known_error": "Those of linear gold(I) were 11 to 38% too small, and those of square-planar gold(III) up to 1.9 mm/s off, most of all where the measured one is near zero."}, "notes": ["Spin–orbit coupling is left out, which can move the gradients at and beside Au. In our tests it moved some heavy elements' by next to nothing, and Bi's in Bi₂Se₃ by over half.", "The line was fitted to shifts from −1.47 to +2.45 mm/s, so one outside that range may be further off."], "structure": {"cell": {"a": 7.587, "c": 4.063}, "sites": [["Y", "3j", 0.4126, 0.007, 0], ["Mg", "3k", 0.2383, 0.2378, 0.5], ["Cu", "1a", 0, 0, 0], ["Ag", "1d", "1/3", "2/3", 0.5], ["Au", "1f", "2/3", "1/3", 0.5]], "relaxed_in": "r²SCAN", "starting_structure": "a calculated one from the Open Quantum Materials Database"}, "values": {"sites": {"Au": {"isomer_shift_mm_per_s": null, "quadrupole_splitting_mm_per_s": 1.91, "Vzz_1e21_V_per_m2": 18.1, "asymmetry": 0, "Vzz_axis": "along c"}}}, "ground_state": {"method": "r²SCAN", "program": "dft", "energy_above_hull_meV_per_atom": 0, "magnetic_order": "none"}, "notes_on_the_results": {"notes": ["The parameters are for atoms at rest. Velocities are for the γ ray of 77.3 keV. The splitting has the sign of eQVzz, for the ground level's tabulated quadrupole moment Q of +547 mb (Stone, IAEA, INDC(NDS)-0833, 2021).", "At Au the isomer shift comes out as +6.64 mm/s.", "By Löwdin's projections in the DFT code, Au's d orbitals hold 9.60 electrons, and dxy + dx²−y² − (dxz + dyz)/2 − dz² is +0.02, with z along the axis of Vzz. These counts move charge from anions to cations, so they compare only between sites with like neighbours, and to about 0.03 electron. A positive imbalance makes Vzz more positive, but uneven p orbitals, which aren't counted, often outweigh it.", "The isomer shift is against a source in Pt, from the density at the nucleus by a straight line that is fitted to the measured shifts of 12 sites. It misses those by nearly a fifth of their range, so the shift isn't given as a value."]}, "run_times": {"this_property": ["r²SCAN single point with electric field gradients (9 atoms, 2,420 k-points): 91 s on 4 vCPUs (Intel Xeon).", "r²SCAN single point with electric field gradients on a coarser k-mesh as a check (9 atoms, 1,200 k-points): 3.1 min on 4 vCPUs (Intel Xeon).", "r²SCAN single point (9 atoms, 588 k-points): 45 s on 4 vCPUs (AMD EPYC).", "Together these used 22 vCPU-minutes."]}}